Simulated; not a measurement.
{"material": "amorphous Al₆₆Ca₂₀Si₁₄ oxynitride with 17% N", "family": "silicate glasses and oxynitrides", "design": {"base": "Al", "second": "Si", "second_percent": 14, "third": "Ca", "third_percent": 20, "fourth": null, "fourth_percent": 0, "nitrogen": 17}, "nominal_atomic_percent": {"Al": 28.03, "Ca": 8.49, "N": 9.78, "O": 47.75, "Si": 5.95}, "method": "One cell of this glass, which learned potentials quenched from the melt and DFT then relaxed. One cell's values scatter about the glass's. Springs kept the hot anions from pairing. So fast a quench leaves more disorder than a real glass has, and the composition may really crystallise or unmix. VASP then calculated the cells in r²SCAN+rVV10 at one k-point, without spin. A cell counts as relaxed if no force is over 0.15 eV/Å. A learned potential proposes how the ions follow a strain or a field, and directions in which it slides are pinned. That can leave one cell's modulus a fifth too high. The moduli are Voigt's averages, an upper bound. Neighbours are counted within 1.32 times the cation's usual distance to its three nearest anions, and their means are over the cations. The mean bond length averages each kind of bond's median. The formation energy is from the elements' crystals and molecules, whose runs had their own cutoff and k-meshes, with no correction. The electrons' responses are plain r²SCAN's. The spectrum is of independent electrons on a finer mesh, with the empty bands raised by HSE06's shift. Tauc's line is fitted where α is 30,000 to 200,000 per cm, and no gap is given where it ends well below the cells' lowest transitions. The index is at 633 nm, from ε∞ in a finite field, with that spectrum's dispersion.", "check_against_measurements": {"summary": "Against measurements on dense films and bulk glasses of oxides and oxynitrides, this method's mean error, and its root-mean-square error in a change, were: density 1% low and 5% (45 cases); Young's modulus 18% low and 21% (29 cases); index 1% high and 3% (34 cases); dielectric constant κ 3% low and 37% (76 cases); Tauc gap 13% low and 23% (31 cases, and 1 with no value). Over amorphous materials of all sorts, they were 1% high and 2% for 50 bond lengths, and 1% high and 13% for 53 coordination numbers. No formation energy or thermal conductivity was compared.", "properties": {"density": {"bar": "met", "least_change_taken_as_resolved": "12%"}, "Young's modulus": {"bar": "missed, with an error in a change of 21% (23% among films), against a bar of 11% and 64% for predicting no change", "least_change_taken_as_resolved": "26%"}, "refractive index": {"bar": "missed, with an error in a change of 4.1% among films, against a bar of 3.5% and 19% for predicting no change", "least_change_taken_as_resolved": "7%"}, "dielectric constant κ": {"bar": "missed, with an error in a change of 37% (45% among films), against a bar of 15% and 90% for predicting no change", "least_change_taken_as_resolved": "57%"}, "Tauc gap": {"bar": "missed, with an error in a change of 23%, against a bar of 9% and 39% for predicting no change", "least_change_taken_as_resolved": "26%"}, "mean bond length": {"bar": "missed, with an error in a change of 2.7% among films, against a bar of 2% and 22% for predicting no change", "least_change_taken_as_resolved": "4%"}, "mean coordination number": {"bar": "missed, with an error in a change of 13% (15% among films), against a bar of 10% and 69% for predicting no change", "least_change_taken_as_resolved": "17%"}}}, "atoms_in_the_cell": {"Al": 28, "Ca": 9, "N": 10, "O": 48, "Si": 6}, "density_g_per_cm3": 2.876, "youngs_modulus_gpa": 116.93, "mean_coordination": 4.465, "mean_bond_length_angstrom": 1.961, "formation_energy_ev_per_atom": -2.874, "static_dielectric_constant": 8.144, "refractive_index": 1.721, "tauc_gap_ev": 4.967, "bulk_modulus_gpa": 83.156, "shear_modulus_gpa": 46.194, "electronic_dielectric_constant": 2.9, "hse06_gap_between_levels_at_gamma_ev": 4.264, "failures": [], "structure_from_the_learned_potential": {"cubic_cell_side_angstrom": 10.83, "positions_angstrom": {"Al": [[0.193, 0.533, 0.935], [1.075, 10.715, 5.234], [7.066, 8.09, 0.793], [5.218, 7.018, 6.188], [8.916, 5.53, 4.582], [4.526, 4.676, 4.334], [6.32, 3.82, 6.088], [1.633, 8.947, 1.979], [0.348, 9.916, 7.916], [8.211, 5.712, 10.388], [8.751, 10.383, 5.085], [8.453, 1.941, 0.616], [6.395, 9.475, 7.133], [7.111, 10.788, 2.334], [1.881, 8.098, 5.96], [6.774, 3.211, 9.153], [3.834, 7.205, 0.439], [2.226, 2.806, 0.685], [0.505, 5.398, 8.422], [2.875, 7.016, 8.483], [2.201, 10.701, 10.229], [3.967, 0.262, 1.554], [3.302, 2.582, 5.298], [7.333, 8.059, 3.976], [3.27, 5.156, 6.644], [4.863, 9.313, 9.985], [8.796, 4.332, 7.469], [0.943, 4.315, 5.357]], "Ca": [[8.104, 10.499, 9.624], [4.76, 1.097, 7.925], [10.478, 7.932, 10.56], [9.491, 2.887, 3.388], [1.412, 2.321, 8.367], [1.554, 5.861, 2.838], [9.01, 7.793, 7.171], [4.433, 9.843, 4.467], [5.536, 2.696, 2.411]], "N": [[3.938, 10.723, 10.629], [2.707, 4.35, 4.776], [5.073, 5.193, 6.02], [10.44, 9.86, 4.516], [5.375, 5.009, 2.833], [3.259, 7.115, 6.665], [2.625, 10.317, 2.64], [3.21, 2.021, 2.008], [8.996, 7.42, 4.573], [8.035, 4.476, 5.831]], "O": [[8.857, 1.329, 5.226], [7.398, 9.778, 0.953], [6.043, 9.918, 8.852], [5.034, 2.876, 4.76], [5.342, 3.702, 9.926], [7.698, 1.654, 2.2], [2.197, 1.309, 4.565], [7.603, 9.857, 3.778], [10.613, 4.988, 4.22], [8.071, 9.819, 6.613], [2.612, 7.561, 1.611], [7.938, 4.55, 9.051], [3.774, 5.516, 0.218], [0.157, 2.746, 5.389], [9.449, 0.546, 0.385], [0.268, 4.009, 9.53], [8.156, 4.903, 3.092], [9.582, 3.228, 0.894], [7.072, 5.203, 0.741], [1.279, 6.747, 9.178], [5.29, 10.525, 6.326], [6.366, 2.773, 7.509], [8.1, 7.474, 10.345], [1.132, 4.14, 1.211], [1.762, 10.68, 8.584], [9.896, 9.414, 8.95], [2.426, 9.7, 5.546], [9.58, 2.682, 7.598], [3.186, 2.42, 6.998], [1.042, 7.429, 4.541], [5.352, 8.125, 0.452], [0.137, 0.572, 6.721], [6.39, 7.723, 7.269], [0.525, 8.464, 7.001], [1.429, 4.747, 7.041], [3.587, 8.072, 9.653], [5.396, 0.245, 2.553], [7.411, 1.891, 10.083], [7.141, 7.234, 2.367], [9.814, 5.747, 7.701], [3.616, 5.314, 8.489], [2.873, 3.277, 9.975], [1.013, 9.788, 0.475], [1.336, 1.424, 10.747], [0.516, 1.297, 2.504], [0.05, 8.158, 2.386], [9.908, 5.704, 0.185], [5.736, 7.899, 4.701]], "Si": [[2.102, 1.087, 2.926], [3.963, 4.468, 9.854], [10.643, 4.262, 0.239], [10.474, 8.219, 4.033], [9.966, 1.867, 6.275], [6.849, 5.522, 2.31]]}}, "structure_relaxed_by_dft": {"cubic_cell_side_angstrom": 10.817, "positions_angstrom": {"Al": [[0.192, 0.532, 0.936], [1.073, 10.7, 5.227], [7.057, 8.081, 0.796], [5.207, 7.009, 6.189], [8.903, 5.518, 4.577], [4.527, 4.679, 4.329], [6.313, 3.795, 6.071], [1.631, 8.938, 1.983], [0.353, 9.902, 7.909], [8.197, 5.709, 10.366], [8.74, 10.375, 5.079], [8.443, 1.933, 0.607], [6.385, 9.473, 7.13], [7.106, 10.774, 2.342], [1.882, 8.078, 5.951], [6.767, 3.198, 9.138], [3.831, 7.196, 0.443], [2.229, 2.806, 0.684], [0.505, 5.393, 8.412], [2.878, 7.005, 8.469], [2.202, 10.69, 10.216], [3.969, 0.271, 1.552], [3.305, 2.581, 5.288], [7.314, 8.05, 3.979], [3.271, 5.129, 6.635], [4.856, 9.312, 9.981], [8.788, 4.329, 7.458], [0.944, 4.311, 5.346]], "Ca": [[8.1, 10.465, 9.617], [4.737, 1.099, 7.948], [10.477, 7.923, 10.553], [9.468, 2.888, 3.383], [1.405, 2.313, 8.356], [1.545, 5.852, 2.822], [9.007, 7.8, 7.183], [4.418, 9.852, 4.47], [5.541, 2.704, 2.4]], "N": [[3.942, 10.736, 10.61], [2.708, 4.344, 4.77], [5.077, 5.183, 6.015], [10.425, 9.844, 4.508], [5.357, 5.002, 2.818], [3.263, 7.097, 6.654], [2.622, 10.312, 2.638], [3.214, 2.027, 2.014], [8.979, 7.407, 4.575], [8.032, 4.446, 5.814]], "O": [[8.848, 1.33, 5.214], [7.399, 9.766, 0.963], [6.038, 9.911, 8.848], [5.033, 2.874, 4.748], [5.342, 3.697, 9.917], [7.702, 1.642, 2.197], [2.2, 1.306, 4.568], [7.589, 9.843, 3.784], [10.597, 4.978, 4.209], [8.061, 9.823, 6.613], [2.606, 7.551, 1.614], [7.928, 4.539, 9.039], [3.762, 5.508, 0.214], [0.163, 2.741, 5.383], [9.446, 0.549, 0.357], [0.271, 4.001, 9.512], [8.14, 4.897, 3.086], [9.56, 3.228, 0.886], [7.065, 5.202, 0.734], [1.287, 6.733, 9.176], [5.26, 10.517, 6.34], [6.348, 2.755, 7.499], [8.086, 7.471, 10.327], [1.129, 4.137, 1.205], [1.764, 10.675, 8.571], [9.891, 9.392, 8.943], [2.422, 9.68, 5.536], [9.579, 2.683, 7.599], [3.184, 2.439, 6.993], [1.041, 7.413, 4.531], [5.343, 8.127, 0.466], [0.132, 0.565, 6.716], [6.392, 7.72, 7.258], [0.529, 8.449, 6.993], [1.423, 4.746, 7.027], [3.591, 8.065, 9.638], [5.395, 0.248, 2.555], [7.389, 1.873, 10.069], [7.124, 7.231, 2.37], [9.798, 5.749, 7.698], [3.617, 5.304, 8.472], [2.876, 3.258, 9.955], [1.017, 9.774, 0.476], [1.335, 1.424, 10.737], [0.513, 1.304, 2.505], [0.046, 8.14, 2.377], [9.895, 5.703, 0.175], [5.713, 7.895, 4.696]], "Si": [[2.104, 1.093, 2.923], [3.958, 4.458, 9.838], [10.626, 4.256, 0.233], [10.452, 8.203, 4.026], [9.954, 1.868, 6.268], [6.836, 5.521, 2.303]]}}, "run_times": ["melt and quench on the learned potential PET-MAD-S 1.6 (with VASP's single points, to correct its pressure), 6 runs (97 to 101 atoms): 5,761 to 8,558 s each on 4 vCPUs (AMD EPYC).", "r²SCAN+rVV10 relaxation in VASP, 6 runs (97 to 101 atoms): 325 to 414 s each on 16 vCPUs (AMD EPYC).", "r²SCAN response to a field in VASP, 4 runs (97 to 101 atoms): 687 to 1,622 s each on 16 vCPUs (AMD EPYC, Intel Xeon).", "r²SCAN+rVV10 force constants in VASP, 4 runs (97 to 101 atoms): 472 to 780 s each on 16 vCPUs (AMD EPYC, Intel Xeon).", "r²SCAN+rVV10 elastic constants in VASP, 6 runs (97 to 101 atoms): 650 to 939 s each on 16 vCPUs (AMD EPYC, Intel Xeon).", "HSE06 levels in VASP, 4 runs (97 to 101 atoms): 129 to 387 s each on 16 vCPUs (AMD EPYC, Intel Xeon).", "r²SCAN optical spectrum in VASP, 4 runs (97 to 101 atoms): 566 to 688 s each on 16 vCPUs (AMD EPYC, Intel Xeon)."]}